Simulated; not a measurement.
{"formula": "ZrNbAs", "space_group": "Pmmn", "property": "orbital make-up of the electronic states", "method": {"name": "r²SCAN, with Löwdin's projections of the states", "program": "our DFT code", "known_error": "In our tests on 61 crystals, our DFT code and VASP agreed within 0.05 eV on a centre and 1 point on a share nine times in ten, but another choice of orbitals often changes a share by 10 to 60% of itself, and typically moves a centre by 0.1 eV, or by 0.3 for an early metal's d and 0.7 for a metal's p."}, "notes": ["Our DFT code projects the states on free atoms' orbitals, made orthogonal by Löwdin's method, and our own script averages over energy, so counts and shares are approximate.", "A shell's centre is the mean energy of the middle 80% of its filled states, over all its element's atoms, and its marks are the means around their 10% and 90% points. Its count includes its share of the bonds, so a formally empty shell has one too.", "Energies are from the Fermi level, and states are counted down to −17 eV. A shell may have gaps between its marks, so its centre is a mean and needn't be a level. Weight in a distant band can pull a mark far out, and the centre too.", "Densities of states are of both spins, and are converged to about 5%, except beside narrow peaks and in dips. Those at the Fermi level are averaged over about 0.1 eV, so beside a steep edge they take in its tail.", "The rest of the states lies in shells that aren't named, such as most elements' outer s, or in no orbital, as between the atoms. Most metals' empty p shells aren't projected on, so their neighbours' counts and shares take in part of that weight."], "caution": "The crystal's structure or ground state is in some doubt; see the notes after the results.", "values": {"filled_shells": {"Zr 4d": {"electrons_per_atom": 3.2, "centre_eV": -2.46, "lower_mark_eV": -6.6, "upper_mark_eV": -0.5}, "Nb 4d": {"electrons_per_atom": 4.3, "centre_eV": -2.58, "lower_mark_eV": -5.7, "upper_mark_eV": -0.7}, "As 4s": {"electrons_per_atom": 1.4, "centre_eV": -12.32, "lower_mark_eV": -12.8, "upper_mark_eV": -10.7}, "As 4p": {"electrons_per_atom": 3.6, "centre_eV": -4.55, "lower_mark_eV": -5.9, "upper_mark_eV": -2.6}}, "states_at_the_fermi_level_per_eV_per_atom": 0.52, "mean_states_per_eV_per_atom_in_ranges_from_the_fermi_level": {"−1.5 to 0 eV": 0.56, "−0.3 to 0 eV": 0.44, "0 to 0.3 eV": 0.5, "0 to 1.5 eV": 0.58}, "shares_at_the_fermi_level_percent": {"Zr 4d": 48, "Nb 4d": 39, "As 4p": 6, "As 4s": 1, "the rest": 6}, "states_at_the_fermi_level_per_eV_per_atom_of_its_element": {"Zr 4d": 0.75, "Nb 4d": 0.61, "As 4s": 0.012, "As 4p": 0.098}}, "structure": {"origin_choice": 2, "cell": {"a": 3.658, "b": 4.058, "c": 7.428}, "sites": [["Zr", "2a", 0.25, 0.25, 0.142], ["Nb", "2b", 0.25, 0.75, 0.5061], ["As", "2a", 0.25, 0.25, 0.7679]], "relaxed_in": "r²SCAN", "starting_structure": "a calculated one from the Alexandria database"}, "ground_state": {"method": "r²SCAN", "program": "our DFT code", "energy_above_hull_meV_per_atom": 61, "magnetic_order": "none"}, "notes_on_the_results": {"notes": ["Within 1.5 eV of the Fermi level the density of states, per eV and atom and averaged over about 0.1 eV, is highest (0.97) at the lower end of that range. Within 1.5 eV of the Fermi level it is lowest (0.40) at −0.35 eV.", "The remaining notes are on the crystal's structure and ground state.", "The crystal lies 61 meV per atom above another structure of this formula, one built by analogy with a form of ZrNbP, in space group Pnma."]}, "run_times": {"this_property": ["Our DFT code, r²SCAN single point with density of states (6 atoms, 450 k-points, 2,592-point k-mesh for the density of states): 25 s on 16 vCPUs (Intel Xeon)."]}}